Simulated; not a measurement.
{"formula": "MgBe2S3", "space_group": "Cc", "property": "lattice thermal conductivity", "of": {"temperature_K": 300}, "method": {"name": "the phonons' Boltzmann equation with three-phonon, four-phonon and isotope scattering, and wave-like tunnelling between branches, on forces from r²SCAN", "program": "The DFT code, phono3py 4.13 and FourPhonon 1.3, with our own scripts for the force constants", "known_error": "In our test of r²SCAN near 300 K on 44 crystals that are bonded in three dimensions, it lay typically 13% above single crystals' measured values and 50% above polycrystals', and one in ten was off by a factor of 2."}, "notes": ["Mg and Be are ordered here on sites with like surroundings, over which a real sample may mix them at random. The conductivity is the ordered model's. Scattering by disorder is left out, so the disordered alloy's may be several times lower, above all where it mixes unlike masses.", "The conductivity is a mean over directions, for the perfect lattice as it is at 0 K, whether or not that survives to this temperature.", "The force constants were fitted to the forces in 142 randomly displaced supercells, with Born charges found by perturbation theory with r²SCAN.", "The strongest bonds set the cubic forces' share, which says little of a loosely held atom.", "The carriers' medians are weighted by the heat that each mode carries, and that of the free path needn't be the product of the other two. These medians follow whichever modes still carry the heat, so more scattering can raise them.", "Branches are counted from the lowest at each wavevector.", "The phonons' mesh has 810 wavevectors, and a listed mode's share of the heat is that of all its equivalent wavevectors together. The modes nearest Γ also stand for the longer waves that the mesh misses, so their shares, and those of the lowest frequencies, depend on the mesh.", "Tunnelling between branches is in the conductivity, and is left out of the shares of the heat and of the medians.", "The grains' walls are taken to scatter every phonon. The values by axis within one grain have the bulk crystal's tunnelling.", "An element's sites are numbered in the order in which the structure lists them.", "Wavevectors q are in the reciprocal axes of the conventional cell.", "The remaining notes are on the crystal's structure and ground state.", "The gap in r²SCAN is typically 20 to 30% too narrow, by our tests."], "values": {"conductivity_W_per_m_K": 22, "conductivity_by_axis_W_per_m_K": {"a": 22, "b": 22, "c": 22}, "isotopically_pure_conductivity_W_per_m_K": 23, "conductivity_in_100_nm_grains_W_per_m_K": 11, "conductivity_by_axis_within_one_100_nm_grain_W_per_m_K": {"a": 11, "b": 10, "c": 11}, "frequency_below_which_heat_is_carried_in_100_nm_grains_cm-1": {"50%": 115, "90%": 261}, "percent_of_heat_by_the_lowest_three_branches_in_100_nm_grains": 56, "lattice_thermal_diffusivity_mm2_per_s": 11, "isochoric_heat_capacity_MJ_per_m3_K": 1.94, "heat_carriers": {"median_free_path_nm": 120, "median_speed_km_per_s": 4.0, "median_lifetime_ps": 25, "percent_of_heat_capacity_that_carries_half_the_heat": 0.97}, "frequency_below_which_heat_is_carried_cm-1": {"50%": 78, "90%": 227}, "percent_of_heat_by_frequency_cm-1": {"0 to 50": 24, "50 to 100": 41, "100 to 150": 16, "150 to 200": 6, "200 to 250": 7, "250 to 300": 4, "over 300": 2}, "percent_of_heat_by_branch": {"1": 30, "2": 23, "3": 23, "4": 3, "5": 2, "6": 1, "7 to 36": 18}, "modes_that_carry_the_most_heat": [{"branch": 3, "at": "q = (0, 1/5, 0)", "equivalent_wavevectors": 2, "frequency_cm-1": 49, "speed_km_per_s": 8.0, "lifetime_ps": 110, "percent_of_heat": 2.9}, {"branch": 3, "at": "q = (0, 1/5, 1/9)", "equivalent_wavevectors": 4, "frequency_cm-1": 68, "speed_km_per_s": 7.7, "lifetime_ps": 48, "percent_of_heat": 2.0}, {"branch": 1, "at": "q = (1/9, 1/5, 0)", "equivalent_wavevectors": 4, "frequency_cm-1": 36, "speed_km_per_s": 4.8, "lifetime_ps": 110, "percent_of_heat": 1.9}, {"branch": 3, "at": "q = (1/9, 1/5, 0)", "equivalent_wavevectors": 4, "frequency_cm-1": 69, "speed_km_per_s": 7.8, "lifetime_ps": 42, "percent_of_heat": 1.8}, {"branch": 3, "at": "q = (1/9, 0, −1/9)", "equivalent_wavevectors": 2, "frequency_cm-1": 52, "speed_km_per_s": 7.0, "lifetime_ps": 82, "percent_of_heat": 1.7}, {"branch": 3, "at": "q = (0, 0, 1/9)", "equivalent_wavevectors": 2, "frequency_cm-1": 51, "speed_km_per_s": 7.8, "lifetime_ps": 65, "percent_of_heat": 1.7}, {"branch": 2, "at": "q = (0, 0, 1/9)", "equivalent_wavevectors": 2, "frequency_cm-1": 27, "speed_km_per_s": 4.3, "lifetime_ps": 200, "percent_of_heat": 1.6}, {"branch": 3, "at": "q = (1/9, 0, 0)", "equivalent_wavevectors": 2, "frequency_cm-1": 53, "speed_km_per_s": 8.4, "lifetime_ps": 55, "percent_of_heat": 1.6}], "heat_capacity_weighted_anharmonic_linewidth_percent_of_frequency": 0.65, "cubic_forces_at_classical_thermal_displacements_percent_of_harmonic": 17, "four_phonon_percent_of_heat_carrying_phonons_scattering": 4, "tunnelling_percent_of_conductivity": 1}, "structure": {"cell": {"a": 6.264, "b": 10.977, "c": 6.203, "beta": 108.31}, "sites": [["Mg", "4a", 0, 0.0883, 0], ["Be", "4a", 0.0028, 0.4168, 0.994], ["Be", "4a", 0.4956, 0.243, 0.9931], ["S", "4a", 0.3538, 0.3978, 0.0944], ["S", "4a", 0.3583, 0.2302, 0.627], ["S", "4a", 0.4072, 0.0803, 0.1303]], "relaxed_in": "r²SCAN", "starting_structure": "a calculated one from the Alexandria database"}, "ground_state": {"method": "r²SCAN", "program": "dft", "energy_above_hull_meV_per_atom": 66, "magnetic_order": "none"}, "notes_on_the_results": {"notes": ["The conductivity would be 5% higher without four-phonon scattering, and 1% lower in the relaxation-time approximation.", "Our own correction for the longest sound waves, which phono3py's mesh samples poorly, gives 13% of the conductivity.", "By the fitted force constants, the lowest optical mode at Γ is 122 cm⁻¹, moving the atoms mostly along a, with 59% of its kinetic energy on S (29% on S3 and 19% on S1) and 35% on Mg; and the lowest mode of the waves that double the cell, at q = (0, 0, 1/2), is 90 cm⁻¹, moving the atoms mostly along a, with 65% of its kinetic energy on S (25% on S1 and 20% on S2) and 26% on Mg.", "A separate calculation of its harmonic spectrum, by frozen waves, found no imaginary mode at its own wavevectors."]}, "run_times": {"this_property": ["Drawing of randomly displaced supercells: 2 s on 4 vCPUs (AMD EPYC).", "r²SCAN single point, 116 runs: from 5 s (48 atoms, 12 k-points) to 17 s (60 atoms, 16 k-points) on 16 vCPUs (AMD EPYC), summing to 19 min.", "r²SCAN single point, 30 runs (36 atoms): from 11 s to 19 s (both of those: 12 k-points) on 4 vCPUs (AMD EPYC), summing to 7.9 min.", "r²SCAN DFPT permittivity and Born charges with their ground state (12 atoms, 60 k-points, further k-points of its own for the field's response): 15 s on 4 vCPUs (AMD EPYC 9R45).", "phono3py and FourPhonon, phonon Boltzmann transport with three-phonon scattering and randomly sampled four-phonon processes, after a fit of force constants to given forces (12 atoms, 810 three-phonon q-points): 8.8 min on 16 vCPUs (Intel Xeon).", "Together these used 7.8 vCPU-hours."]}}